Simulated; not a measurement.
{"formula": "Ti4InBi", "space_group": "Cmmm", "property": "altermagnetism and spin splitting", "method": {"name": "r²SCAN", "program": "dft", "known_error": "Its classing of a given order agreed with a second analysis for all 137 antiferromagnets in our tests, so it is as sure as the calculated order and structure."}, "notes": ["In the calculated order, spins are parallel out to 2.83 Å, and opposed in all of the Ti1–Ti1 pairs at 2.85 Å and in all of the Ti2–Ti2 pairs at 2.89 Å. An element's sites are numbered as they come in the structure. The real crystal's pattern can be another.", "The values leave out spin–orbit coupling."], "caution": "The crystal's structure or ground state is in some doubt; see the notes after the results.", "structure": {"cell": {"a": 4.989, "b": 9.339, "c": 4.883}, "sites": [["Ti", "4i", 0, 0.3244, 0], ["Ti", "4j", 0, 0.1719, 0.5], ["In", "2a", 0, 0, 0], ["Bi", "2c", 0.5, 0, 0.5]], "relaxed_in": "r²SCAN", "starting_structure": "a calculated one from the Open Quantum Materials Database"}, "values": {"is_altermagnet": false, "largest_spin_moment_within_a_sphere_μB": 0.67}, "ground_state": {"method": "r²SCAN", "program": "dft", "energy_above_hull_meV_per_atom": 57, "magnetic_order": "antiferromagnetic", "kind_of_order_is_decided_in_this_method": false}, "notes_on_the_results": {"notes": ["It isn't an altermagnet, since an inversion takes one spin's atoms to the other's, which makes the two spins' bands the same at every k-point. None of the orders that were searched is one.", "The remaining notes are on the crystal's structure and ground state.", "The magnetic order is undecided, since the lowest states are too close to rank with confidence. DFT often gives a metal weak moments that the real one lacks, so this one's may not be real."]}}